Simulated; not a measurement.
{"material": "Si₀.₃₇₅Ge₀.₆₂₅/Si on Si(001)", "family": "junctions of silicon, germanium and tin", "design": {"substrate": "Si", "face": "001", "first": "Si0.375Ge0.625", "second": "Si"}, "junction": "Si₀.₃₇₅Ge₀.₆₂₅/Si on Si(001)", "substrate": "Si", "face": "001", "method": "VASP. Each layer is strained to the substrate's lattice and relaxed in r²SCAN+rVV10. Its band edges are HSE06's, plus the shift that spin–orbit coupling gives the valence edge in r²SCAN. A superlattice of the two, relaxed in r²SCAN, lines them up. An alloy's conduction edge is the centre of its lowest unfolded valley. Its valence edge comes from the centre of its cell's three top levels, split again by the standard three-band formula, with its parents' calculated splitting under this strain and the cell's own strength of spin–orbit coupling.", "check_against_measurements": {"summary": "Against 19 measured junctions on (001), the barrier for holes missed by 0.10 eV on average, which passed narrowly. Most were measured by only one laboratory each, 17 have pure silicon as one side, and only three differ in tin, by up to 10%. The four barriers for electrons all join silicon to alloys with at most 35% germanium, so those in germanium-rich or tin alloys are unchecked, as are junctions of germanium with its tin alloys, the (110) face and the gaps.", "properties": {"barrier for holes": {"bar": "met", "least_change_taken_as_resolved": "0.2 eV"}, "barrier for electrons": {"bar": "missed, with only four measured junctions against the six needed, though those were 0.05 eV off on average", "least_change_taken_as_resolved": "0.2 eV"}}}, "limits": "The atoms are at rest and the interfaces abrupt. Each layer is taken as coherent and uniform, whether or not it could be grown so. This method's gaps are mostly too small, by up to about 0.3 eV in cubic III–V compounds, 0.5 in cubic II–VI ones and 0.9 in ZnO, so it can close a narrow gap that is really open. Against the centre of the top levels in cells of 256 atoms, in r²SCAN without spin–orbit coupling, an alloy's valence edge was mostly within 0.04 eV, but up to 0.12 too low in alloys of very unlike anions, whose highest, partly localised level lay up to 0.18 above it. The small cell also mixes the valleys, so the conduction edge can lie 0.3 eV above the cell's lowest level, and is then uncertain by about 0.1.", "definition": "A barrier is the step in energy that a carrier meets in passing from the first layer into the second, as the mean of the superlattice's two interfaces. For electrons it is the second layer's conduction edge less the first's, and for holes the first layer's valence edge less the second's.", "barriers_eV": {"HSE06": {"electrons": -0.227, "holes": 0.603}, "HSE06 with spin–orbit coupling": {"electrons": -0.227, "holes": 0.657}}, "alignment_as_calculated": "of type II, with electrons in the second layer and holes in the first, whose edges lie 0.47 eV apart", "first_layer": {"material": "Si0.375Ge0.625", "cell": "one special quasirandom structure of 32 atoms", "unstrained_a_by_Vegards_law_A": 5.568, "mean_strain_in_plane_percent": -2.44, "strain_along_growth_axis_percent": 1.58, "mean_tensile_stress_in_plane_GPa": -4.0, "mean_bond_lengths_A": {"Ge–Ge": 2.414, "Si–Ge": 2.374, "Si–Si": 2.342}, "band_gap_eV": {"HSE06": 0.762, "HSE06 with spin–orbit coupling": 0.693}, "HSE06_valleys_above_conduction_edge_eV": {"Δ": [0.0, 0.0, 0.35], "X": [0.14, 0.14, 0.43], "L": [0.5, 0.47, 0.49, 0.51], "Γ": [1.54]}, "splitting_of_top_two_valence_bands_from_its_parents_under_this_strain_eV": 0.109, "small_cells_own_highest_level_above_the_valence_edge_eV": 0.002, "structure_before_relaxing": {"cell_A": [[7.682, 0.0, 0.0], [0.0, 7.682, 0.0], [0.0, 0.0, 11.398]], "symbols": ["Si", "Ge", "Ge", "Ge", "Ge", "Ge", "Si", "Ge", "Si", "Ge", "Si", "Ge", "Ge", "Ge", "Ge", "Ge", "Si", "Si", "Si", "Ge", "Ge", "Ge", "Ge", "Si", "Si", "Ge", "Ge", "Si", "Ge", "Si", "Ge", "Si"], "positions_A": [[0.0, 0.0, 0.712], [1.92, 0.0, 2.137], [1.92, 1.92, 3.562], [0.0, 1.92, 4.987], [0.0, 0.0, 6.411], [1.92, 0.0, 7.836], [1.92, 1.92, 9.261], [0.0, 1.92, 10.686], [0.0, 3.841, 0.712], [1.92, 3.841, 2.137], [1.92, 5.762, 3.562], [0.0, 5.762, 4.987], [0.0, 3.841, 6.411], [1.92, 3.841, 7.836], [1.92, 5.762, 9.261], [0.0, 5.762, 10.686], [3.841, 0.0, 0.712], [5.762, 0.0, 2.137], [5.762, 1.92, 3.562], [3.841, 1.92, 4.987], [3.841, 0.0, 6.411], [5.762, 0.0, 7.836], [5.762, 1.92, 9.261], [3.841, 1.92, 10.686], [3.841, 3.841, 0.712], [5.762, 3.841, 2.137], [5.762, 5.762, 3.562], [3.841, 5.762, 4.987], [3.841, 3.841, 6.411], [5.762, 3.841, 7.836], [5.762, 5.762, 9.261], [3.841, 5.762, 10.686]]}, "structure_after_relaxing": {"cell_A": [[7.682, 0.0, 0.0], [0.0, 7.682, 0.0], [0.0, 0.0, 11.312]], "symbols": ["Si", "Ge", "Ge", "Ge", "Ge", "Ge", "Si", "Ge", "Si", "Ge", "Si", "Ge", "Ge", "Ge", "Ge", "Ge", "Si", "Si", "Si", "Ge", "Ge", "Ge", "Ge", "Si", "Si", "Ge", "Ge", "Si", "Ge", "Si", "Ge", "Si"], "positions_A": [[-0.025, 0.002, 0.735], [1.931, -0.03, 2.095], [1.924, 1.925, 3.511], [-0.035, 1.922, 4.915], [0.006, 0.003, 6.367], [1.933, 0.028, 7.812], [1.95, 1.917, 9.237], [0.021, 1.92, 10.632], [0.003, 3.841, 0.717], [1.932, 3.872, 2.091], [1.949, 5.756, 3.531], [0.024, 5.759, 4.922], [-0.025, 3.837, 6.387], [1.932, 3.815, 7.813], [1.946, 5.766, 9.243], [-0.013, 5.763, 10.656], [3.866, 0.004, 0.688], [5.75, 0.023, 2.09], [5.756, 1.897, 3.484], [3.874, 1.922, 4.916], [3.835, -0.024, 6.333], [5.75, -0.008, 7.786], [5.731, 1.946, 9.206], [3.822, 1.92, 10.631], [3.839, 3.838, 0.671], [5.751, 3.815, 2.087], [5.733, 5.786, 3.507], [3.82, 5.758, 4.921], [3.866, 3.864, 6.354], [5.75, 3.848, 7.788], [5.735, 5.735, 9.213], [3.853, 5.763, 10.652]]}}, "second_layer": {"material": "Si", "cell": "four atoms", "unstrained_a_by_Vegards_law_A": 5.432, "mean_strain_in_plane_percent": 0.0, "strain_along_growth_axis_percent": 0.0, "mean_tensile_stress_in_plane_GPa": 0.0, "mean_bond_lengths_A": {"Si–Si": 2.352}, "band_gap_eV": {"HSE06": 1.138, "HSE06 with spin–orbit coupling": 1.123}, "HSE06_valleys_above_conduction_edge_eV": {"Δ": [-0.0, -0.0, 0.0], "X": [0.15, 0.15, 0.15], "L": [1.1, 1.1, 1.1, 1.1], "Γ": [2.18]}, "r2SCAN_splitting_of_top_two_valence_bands_eV": 0.0, "structure_before_relaxing": {"cell_A": [[3.841, 0.0, 0.0], [0.0, 3.841, 0.0], [0.0, 0.0, 5.432]], "symbols": ["Si", "Si", "Si", "Si"], "positions_A": [[0.0, 0.0, 0.679], [1.92, 0.0, 2.037], [1.92, 1.92, 3.395], [0.0, 1.92, 4.753]]}, "structure_after_relaxing": {"cell_A": [[3.841, 0.0, 0.0], [0.0, 3.841, 0.0], [0.0, 0.0, 5.432]], "symbols": ["Si", "Si", "Si", "Si"], "positions_A": [[0.0, 0.0, 0.679], [1.92, 0.0, 2.037], [1.92, 1.92, 3.395], [0.0, 1.92, 4.753]]}}, "superlattice_before_relaxing": {"cell_A": [[7.682, 0.0, 0.0], [0.0, 7.682, 0.0], [0.0, 0.0, 33.264]], "symbols": ["Si", "Ge", "Ge", "Ge", "Ge", "Ge", "Si", "Ge", "Si", "Ge", "Si", "Ge", "Ge", "Ge", "Ge", "Ge", "Si", "Si", "Si", "Ge", "Ge", "Ge", "Ge", "Si", "Si", "Ge", "Ge", "Si", "Ge", "Si", "Ge", "Si", "Si", "Ge", "Ge", "Ge", "Si", "Ge", "Si", "Ge", "Si", "Si", "Si", "Ge", "Si", "Ge", "Ge", "Si", "Si", "Si", "Si", "Si", "Si", "Si", "Si", "Si", "Si", "Si", "Si", "Si", "Si", "Si", "Si", "Si", "Si", "Si", "Si", "Si", "Si", "Si", "Si", "Si", "Si", "Si", "Si", "Si", "Si", "Si", "Si", "Si", "Si", "Si", "Si", "Si", "Si", "Si", "Si", "Si", "Si", "Si", "Si", "Si", "Si", "Si", "Si", "Si"], "positions_A": [[7.657, 0.002, 0.735], [1.931, 7.652, 2.095], [1.924, 1.925, 3.511], [7.647, 1.922, 4.915], [0.006, 0.003, 6.367], [1.933, 0.028, 7.812], [1.95, 1.917, 9.237], [0.021, 1.92, 10.632], [0.003, 3.841, 0.717], [1.932, 3.872, 2.091], [1.949, 5.756, 3.531], [0.024, 5.759, 4.922], [7.657, 3.837, 6.387], [1.932, 3.815, 7.813], [1.946, 5.766, 9.243], [7.669, 5.763, 10.656], [3.866, 0.004, 0.688], [5.75, 0.023, 2.09], [5.756, 1.897, 3.484], [3.874, 1.922, 4.916], [3.835, 7.658, 6.333], [5.75, 7.674, 7.786], [5.731, 1.946, 9.206], [3.822, 1.92, 10.631], [3.839, 3.838, 0.671], [5.751, 3.815, 2.087], [5.733, 5.786, 3.507], [3.82, 5.758, 4.921], [3.866, 3.864, 6.354], [5.75, 3.848, 7.788], [5.735, 5.735, 9.213], [3.853, 5.763, 10.652], [7.657, 0.002, 12.047], [1.931, 7.652, 13.407], [1.924, 1.925, 14.823], [7.647, 1.922, 16.227], [0.003, 3.841, 12.029], [1.932, 3.872, 13.403], [1.949, 5.756, 14.843], [0.024, 5.759, 16.234], [3.866, 0.004, 12.0], [5.75, 0.023, 13.402], [5.756, 1.897, 14.796], [3.874, 1.922, 16.228], [3.839, 3.838, 11.983], [5.751, 3.815, 13.399], [5.733, 5.786, 14.819], [3.82, 5.758, 16.233], [0.0, 0.0, 17.647], [1.92, 0.0, 19.005], [1.92, 1.92, 20.363], [0.0, 1.92, 21.721], [0.0, 0.0, 23.079], [1.92, 0.0, 24.437], [1.92, 1.92, 25.795], [0.0, 1.92, 27.153], [0.0, 0.0, 28.511], [1.92, 0.0, 29.869], [1.92, 1.92, 31.227], [0.0, 1.92, 32.585], [0.0, 3.841, 17.647], [1.92, 3.841, 19.005], [1.92, 5.762, 20.363], [0.0, 5.762, 21.721], [0.0, 3.841, 23.079], [1.92, 3.841, 24.437], [1.92, 5.762, 25.795], [0.0, 5.762, 27.153], [0.0, 3.841, 28.511], [1.92, 3.841, 29.869], [1.92, 5.762, 31.227], [0.0, 5.762, 32.585], [3.841, 0.0, 17.647], [5.762, 0.0, 19.005], [5.762, 1.92, 20.363], [3.841, 1.92, 21.721], [3.841, 0.0, 23.079], [5.762, 0.0, 24.437], [5.762, 1.92, 25.795], [3.841, 1.92, 27.153], [3.841, 0.0, 28.511], [5.762, 0.0, 29.869], [5.762, 1.92, 31.227], [3.841, 1.92, 32.585], [3.841, 3.841, 17.647], [5.762, 3.841, 19.005], [5.762, 5.762, 20.363], [3.841, 5.762, 21.721], [3.841, 3.841, 23.079], [5.762, 3.841, 24.437], [5.762, 5.762, 25.795], [3.841, 5.762, 27.153], [3.841, 3.841, 28.511], [5.762, 3.841, 29.869], [5.762, 5.762, 31.227], [3.841, 5.762, 32.585]]}, "superlattice_after_relaxing": {"cell_A": [[7.682, 0.0, 0.0], [0.0, 7.682, 0.0], [0.0, 0.0, 33.264]], "symbols": ["Si", "Ge", "Ge", "Ge", "Ge", "Ge", "Si", "Ge", "Si", "Ge", "Si", "Ge", "Ge", "Ge", "Ge", "Ge", "Si", "Si", "Si", "Ge", "Ge", "Ge", "Ge", "Si", "Si", "Ge", "Ge", "Si", "Ge", "Si", "Ge", "Si", "Si", "Ge", "Ge", "Ge", "Si", "Ge", "Si", "Ge", "Si", "Si", "Si", "Ge", "Si", "Ge", "Ge", "Si", "Si", "Si", "Si", "Si", "Si", "Si", "Si", "Si", "Si", "Si", "Si", "Si", "Si", "Si", "Si", "Si", "Si", "Si", "Si", "Si", "Si", "Si", "Si", "Si", "Si", "Si", "Si", "Si", "Si", "Si", "Si", "Si", "Si", "Si", "Si", "Si", "Si", "Si", "Si", "Si", "Si", "Si", "Si", "Si", "Si", "Si", "Si", "Si"], "positions_A": [[7.66, -0.006, 0.698], [1.924, 7.65, 2.08], [1.919, 1.928, 3.494], [7.646, 1.923, 4.906], [0.006, 0.004, 6.364], [1.934, 0.028, 7.811], [1.95, 1.918, 9.24], [0.021, 1.921, 10.637], [-0.0, 3.849, 0.671], [1.925, 3.874, 2.066], [1.946, 5.755, 3.517], [0.025, 5.758, 4.916], [7.656, 3.837, 6.384], [1.933, 3.814, 7.812], [1.946, 5.765, 9.246], [7.668, 5.762, 10.663], [3.864, -0.001, 0.689], [5.759, 0.017, 2.073], [5.761, 1.897, 3.464], [3.875, 1.923, 4.899], [3.835, 7.659, 6.324], [5.749, 7.674, 7.785], [5.73, 1.947, 9.208], [3.821, 1.921, 10.636], [3.843, 3.843, 0.662], [5.76, 3.823, 2.068], [5.736, 5.786, 3.498], [3.819, 5.758, 4.909], [3.866, 3.863, 6.345], [5.748, 3.848, 7.786], [5.734, 5.734, 9.216], [3.853, 5.762, 10.659], [7.656, 0.003, 12.055], [1.933, 7.651, 13.412], [1.925, 1.918, 14.838], [7.649, 1.915, 16.251], [0.003, 3.839, 12.042], [1.934, 3.872, 13.421], [1.952, 5.764, 14.858], [0.02, 5.765, 16.247], [3.867, 0.005, 12.006], [5.748, 0.025, 13.414], [5.754, 1.895, 14.817], [3.872, 1.915, 16.26], [3.838, 3.837, 11.993], [5.749, 3.813, 13.413], [5.728, 5.787, 14.83], [3.823, 5.766, 16.257], [-0.002, -0.003, 17.657], [1.923, 0.001, 19.0], [1.923, 1.922, 20.357], [-0.001, 1.921, 21.713], [0.001, 0.001, 23.076], [1.92, 0.001, 24.437], [1.921, 1.921, 25.796], [0.001, 1.921, 27.155], [0.001, 0.001, 28.512], [1.92, -0.0, 29.872], [1.918, 1.915, 31.236], [0.002, 1.916, 32.601], [-0.007, 3.842, 17.648], [1.923, 3.839, 18.99], [1.92, 5.759, 20.355], [0.002, 5.76, 21.72], [0.001, 3.839, 23.077], [1.92, 3.84, 24.437], [1.921, 5.761, 25.796], [0.001, 5.761, 27.155], [0.002, 3.841, 28.516], [1.92, 3.842, 29.882], [1.919, 5.768, 31.24], [-0.009, 5.768, 32.589], [3.841, -0.025, 17.644], [5.758, -0.011, 19.002], [5.759, 1.92, 20.352], [3.842, 1.921, 21.718], [3.841, 0.0, 23.077], [5.762, -0.0, 24.436], [5.762, 1.921, 25.796], [3.84, 1.921, 27.155], [3.841, 0.001, 28.514], [5.763, 0.003, 29.871], [5.766, 1.92, 31.236], [3.84, 1.916, 32.589], [3.847, 3.865, 17.634], [5.758, 3.851, 19.001], [5.761, 5.761, 20.369], [3.838, 5.76, 21.72], [3.841, 3.84, 23.078], [5.762, 3.841, 24.436], [5.762, 5.761, 25.796], [3.841, 5.761, 27.156], [3.84, 3.84, 28.517], [5.763, 3.839, 29.872], [5.764, 5.763, 31.223], [3.851, 5.768, 32.586]]}, "run_times": ["r²SCAN+rVV10 relaxation of a strained layer in VASP, 2 runs (4 to 32 atoms): 43 to 1,713 s each on 16 vCPUs (AMD EPYC).", "r²SCAN and HSE06 levels of a strained layer in VASP, 2 runs (4 to 32 atoms): 32 to 2,712 s each on 16 vCPUs (AMD EPYC, Intel Xeon).", "r²SCAN levels of a strained layer, without and with spin–orbit coupling, in VASP, 2 runs (4 to 32 atoms): 29 to 920 s each on 16 vCPUs (AMD EPYC, Intel Xeon).", "r²SCAN relaxation of the superlattice in VASP (96 atoms): 332 s on 60 vCPUs (Intel Xeon)."]}